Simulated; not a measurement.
{"material": "amorphous SiO₂/largely crystalline HfO₂ with an oxide layer of 75% La and 25% Ba", "family": "dipole layers between amorphous silica and largely crystalline hafnia", "design": {"dopant": "La", "codopant": "Ba", "share": 25}, "added_cations_1e14_per_cm2": {"Ba": 1.81, "La": 5.44}, "method": "Learned potentials made this structure. NEP89 quenched the two films, and PET-MAD relaxed them, and then, with every mass set to 25 u, melted the middle of the stack at 5000 K, held it at 3200 K for 4.5 ps, cooled it to 1400 K in 9 ps and then to 100 K, and relaxed it. r²SCAN in our DFT code at 500 eV (PAW, Γ point, dipole correction) then relaxed it for up to 12 steps, towards 0.12 eV/Å. Atoms tagged 0 stayed where the potentials put them, and those tagged 2 moved as one body. The undoped stacks' and crystalline oxides' values were calculated beforehand in our DFT code, with the same PAW files. A threshold shift is the vacuum step of a blank, which is the same stack with a layer of HfO₂, less this stack's.", "check_against_measurements": {"summary": "This method missed its check against measured shifts twice. At first, against the stack with no layer, only three of La, Al, Y, Mg and Sc had the right sign, where four were asked. The blank was brought in after that, and Ti, Ta, Sr and three lanthanides were tried, the last with Y standing in for them in the melt. Differences between layers were then 0.32 V off (root mean square), where 0.25 was allowed and predicting no change gives 0.44. Against the blank, ten of the 11 shifts were too negative, and two of the three measured as positive weren't reproduced. The most negative shift was about twice the largest reported for it, and for the four new elements with negative measured shifts, differences were no better than predicting none. So the check supports a large change's direction, and not its size. Most measured doses are unknown, and two values are inferred from abstracts. The other elements, and the gap, thickness and energy, are unchecked.", "properties": {"threshold shift": {"bar": "missed, with differences between layers 0.32 V off, where 0.25 was allowed and predicting no change gives 0.44, and two of three measured positive shifts not reproduced", "least_change_taken_as_resolved": "0.75 V"}}}, "limits": "There is no silicon channel, gate metal or fixed charge, and the layer was put at the interface by hand. The potentials have no explicit long-range electrostatics. PET-MAD's energies favour large dipoles more than r²SCAN's do, so it probably exaggerates differences between layers. The slab's free faces can set its gap. The melt's height is fixed by an assumed volume for each oxide, which the added thickness mostly repeats.", "zero_of_the_shifts": "The blank only adds HfO₂ to HfO₂, which should shift nothing, yet its vacuum step lies 0.26 ± 0.05 V from that of the stack with no layer, for an unknown cause. So the zero of these shifts is unsure by about that much, and those from the blank were mostly more negative than the measured ones.", "cells": 128, "threshold_shift_V": {"mean": -0.888, "standard_error": 0.074}, "added_thickness_angstrom": {"mean": 2.964, "standard_error": 0.024}, "slab_gap_r2SCAN_plus_HSE06_opening_eV": {"mean": 4.853, "standard_error": 0.05}, "energy_per_cation_from_crystalline_oxide_eV": {"mean": -0.771, "standard_error": 0.027}, "single_cells_shifts_V": [0.17, 0.54, -2.04, -1.26, -1.34, -0.48, -0.49, -1.42, -0.74, -0.9, 0.91, -0.58, -1.3, -0.19, -0.36, -1.32, -2.32, -1.39, -1.22, -0.79, -1.95, -0.49, 0.56, -2.43, -2.55, 1.02, -1.98, -2.39, -0.65, -2.48, -0.78, -0.98, -0.98, -1.75, 0.15, -1.5, -1.33, -1.76, -0.2, -1.62, -0.35, -0.71, -0.64, -0.53, -0.59, -0.19, -1.04, -1.3, 0.25, 0.65, -1.78, -0.49, -0.48, 0.81, 0.88, 0.62, -1.22, -1.75, -1.04, -2.44, -0.52, -1.43, -1.02, -0.98, -0.43, -0.54, -2.27, -0.35, -1.16, -0.4, -0.23, 0.1, -0.17, -0.44, -0.73, -3.6, -0.27, -1.5, -2.02, -1.89, -0.66, -1.71, -1.8, -2.4, -0.06, -1.25, -1.81, 0.18, -1.46, -1.45, -1.47, -0.92, -1.0, 0.02, -0.34, -0.26, -1.59, -0.85, -1.04, -0.73, -0.82, -0.39, -0.94, -2.14, 0.3, -1.19, -0.96, -1.34, -1.69, -1.07, -0.77, -1.36, -1.61, -1.15, -0.72, 0.66, 0.2, -0.99, -0.22, -0.89, -0.68, -0.96, 0.53, -0.64, -0.74, -1.18, -0.02, -0.57], "report": "Means over 128 cells, each ± its standard error. Of its oxygens, 60% also bind Si and 44% Hf. Its depths have a standard deviation of 2.0 Å.\nLa: effective coordination number 5.3, with La–O bonds of 2.42 Å. Of its oxygens, 45% also bind Si and 58% Hf. Its depths have a standard deviation of 2.1 Å.\nAgainst the stack with no layer, Si–O–Si bridges change by −2.3 ± 0.2 a cell, and oxygens on just one Si by +4.6 ± 0.3. Against the blank, whose HfO₂ itself opens about two bridges, they change by −0.2 ± 0.2 and +0.5 ± 0.3.\nThickness added to the stack with no layer: +2.96 ± 0.02 Å. The melt was held 3.05 Å taller, by an assumed 42.0 Å³ for each added cation with its oxygen, so this thickness mostly repeats an input.\nGap of the whole slab: 4.85 ± 0.05 eV, against 5.09 in the blank. It is r²SCAN's mean of 3.83 eV, plus the 1.02 eV that HSE06 adds in 4 of the cells.\nIn r²SCAN the highest filled state lies 94% on O, with 27% in the two unmelted outer layers. In r²SCAN the lowest empty state lies 47% on O, 29% on Hf, 14% on La, 8% on Si, with 51% in the two unmelted outer layers. A state's shares are as our DFT code divides it among the atoms, and another division would give other shares.\nEnergy to take in a cation from BaO (space group 225, relaxed in r²SCAN in VASP) and La₂O₃ (space group 164, relaxed in r²SCAN in VASP): −0.77 ± 0.03 eV. It includes what the fast quench leaves in the glass.\nr²SCAN's root mean square force on the melted atoms was 0.22 eV/Å before it relaxed them. The largest force left in a cell has a median of 0.10 eV/Å, and is at most 1.95.", "run_times": ["melt and quench of 2 cells with the learned potential PET-MAD, 64 runs (163 atoms): 2,052 to 6,384 s each on 4 vCPUs (AMD EPYC, Intel Xeon).", "r²SCAN relaxation in our DFT code, 128 runs (163 atoms): 150 to 1,364 s each on 16 vCPUs (AMD EPYC, Intel Xeon).", "HSE06 single point in our DFT code, 4 runs (163 atoms): 572 to 714 s each on 16 vCPUs (AMD EPYC)."]}